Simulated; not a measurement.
{"step": "Ga• + H₂ → Ga–H + H", "site": "a dangling bond on Ga, backed by three N", "place": "0.7 Å into the GaN from interface 2, GaN(1-100) under SiO₂", "stack": "SiO₂ on GaN(1-100)", "series": ["a molecule that passivates one dangling bond and frees an H atom (at H163, a dangling bond on Ga, backed by three N) in a stack of SiO₂ on GaN(1-100), by the molecule", "the step X• + H₂ → X–H + H (X is the site's own atom), at the dangling bonds in a stack of SiO₂ on GaN(1-100)"], "model": "The clean cell has 269 atoms and is 12.7 × 10.4 Å in the plane. It repeats 13 Å of GaN and 12 Å of amorphous SiO₂, with no vacuum. In the plane the GaN has r²SCAN's lattice constant (a = 3.184 Å). The film is one small, fully bonded network of about 2.2 g/cm³, which stands in for the glass. Each face has seven Ga–O and seven N–Si bonds to the film. The cell is one of 48 networks that were annealed by switching bonds under a model of springs, with four H atoms on chosen sorts of site. The learned potential PET-MAD relaxed the lowest, and r²SCAN chose among eight for a low energy, a clean gap, a small field in the channel and a usual density. The cell was aged until 47 anneals and pushes with PET-MAD proposed nothing that r²SCAN put 0.01 eV lower. r²SCAN then relaxed its atoms and its period. A real interface has many local structures, and this is only one.", "method": "Plane-wave PAW DFT in our DFT code, with waves that fade out about a cutoff of 510 eV and end at 561, the one k-point (¼, ¼, ¼) and 0.01 eV of Gaussian smearing. A model of springs sketched routes for this step, with its possible partners and the sides from which they meet. PET-MAD and another learned potential followed those, and proposed 2 routes. The meta-GGA r²SCAN took a single point at each one's top, and relaxed the ends of the lowest 1, with all atoms free in a fixed lattice. It ran a climbing-image nudged elastic band of five inner images on 1 of them. The screened hybrid HSE06 then relaxed that route's ends and band again. The values in the double range-separated hybrid HISS and the long-range corrected hybrid LC-ωPBE are single points on HSE06's structures. The values in r²SCAN+rVV10 and the GGA RPBE are single points on r²SCAN's structures. The periodic images of each stage's fitted dipole are removed by this study's own model of layered dielectrics. Every functional's start, top and end were solved with a search for lower electronic states. This is one step at one site of one model, and another mechanism can be lower. The energies have no vibrations, tunnelling or temperature.", "known_errors": "Against 10 measured activation energies of H₂'s reaction with dangling bonds and of the H's loss, with zero-point terms, HSE06 was 0.35 eV off on average (16% of their size). That missed our marks, but beat predicting no change between like cases. The others' mean misses were: HISS 0.36 eV (17%), r²SCAN 0.39 eV (18%). At the Si and Ge of a channel, its barriers counted from H₂ in the gas were on average 0.33 eV too low (21%), and its energies to free an H atom 0.48 eV too high (18%). Some of the measured barriers count from H₂ dissolved in the oxide, which could move that first error by 0.1 eV (6%) either way. Those are all in Si, SiGe, SiC or SiO₂, and no other material's, passivant's or step's energy was checked. In 162 cases drawn at random, a wider search from another seed found a top over 0.1 eV lower in r²SCAN for 11, by up to 1.05 eV (65% of its barrier). In 124 cases, VASP's r²SCAN barrier on the same structures differed by 0.01 eV on average (0.9%). A site alone was relaxed once from the clean stack's structure, with no search for lower forms. ", "notes": ["In HSE06 and r²SCAN the program warned that the band's barrier is doubtful.", "In HSE06 and r²SCAN no point of the path is higher than its end, which stands for the top.", "In r²SCAN the end reacted as it relaxed, so it was relaxed again with H270–H271 held apart, at about a learned potential's distance. It is no minimum, and energies that count from it depend on that distance."], "conventions": "The reaction energy is the end's less the start's. Each is this route's own local minimum, with the reactants or the products side by side, and their lowest form can lie well under it. Atoms keep their numbers in the clean stack, but for added ones and the site's own H, which follow those, and z runs across the layers. Each near atom is given in one periodic image, so a bond may cross the cell's edge. An IAO charge is an atom's charge in our DFT code's intrinsic atomic orbitals.", "bonds_in_HSE06": {"broken": ["H270–H271"], "formed": ["Ga10–H270"]}, "barrier_eV": {"HSE06": 1.2, "HISS": 1.08, "LC-ωPBE": 1.03, "r²SCAN": 1.22, "r²SCAN+rVV10": 1.2, "RPBE": 1.47}, "reverse_barrier_eV": {"HSE06": 0.0, "HISS": 0.0, "LC-ωPBE": 0.0, "r²SCAN": 0.0, "r²SCAN+rVV10": 0.0, "RPBE": 0.0}, "reaction_energy_eV": {"HSE06": 1.2, "HISS": 1.08, "LC-ωPBE": 1.03, "r²SCAN": 1.22, "r²SCAN+rVV10": 1.2, "RPBE": 1.47}, "eV over the neutral dangling bond alone and H₂ in the gas": {"start": {"HSE06": 0.15, "HISS": 0.1, "LC-ωPBE": 0.13, "r²SCAN": 0.09, "r²SCAN+rVV10": -0.02, "RPBE": 0.38}, "top": {"HSE06": 1.34, "HISS": 1.18, "LC-ωPBE": 1.16, "r²SCAN": 1.3, "r²SCAN+rVV10": 1.18, "RPBE": 1.85}, "end": {"HSE06": 1.34, "HISS": 1.18, "LC-ωPBE": 1.16, "r²SCAN": 1.3, "r²SCAN+rVV10": 1.18, "RPBE": 1.85}}, "eV over the neutral passivated site alone and a free H atom": {"start": {"HSE06": -1.1, "HISS": -1.0, "LC-ωPBE": -0.92, "r²SCAN": -1.26, "r²SCAN+rVV10": -1.32, "RPBE": -1.24}, "top": {"HSE06": 0.09, "HISS": 0.08, "LC-ωPBE": 0.11, "r²SCAN": -0.04, "r²SCAN+rVV10": -0.13, "RPBE": 0.23}, "end": {"HSE06": 0.09, "HISS": 0.08, "LC-ωPBE": 0.11, "r²SCAN": -0.04, "r²SCAN+rVV10": -0.13, "RPBE": 0.23}}, "reaction_energy_between_the_separated_parts_eV": {"HSE06": 1.25, "HISS": 1.1, "LC-ωPBE": 1.05, "r²SCAN": 1.35, "r²SCAN+rVV10": 1.31, "RPBE": 1.62}, "agreement_of_the_functionals": {"spread_of_the_barrier": "0.44 eV, or 37% of HSE06's barrier", "all_give_the_reaction_energy_one_sign": true}, "paths": {"HSE06": {"distance_along_it_angstrom": [0.0, 0.48, 1.16, 1.5, 2.23, 2.8, 3.41], "uncorrected_energy_eV": [0.0, 0.01, 0.01, 0.02, 0.17, 0.69, 1.2], "lengths_angstrom": {"Ga10–H270": [3.39, 3.11, 2.99, 2.82, 2.33, 1.82, 1.54], "H270–H271": [0.74, 0.74, 0.74, 0.74, 0.75, 0.95, 1.78]}}, "r²SCAN": {"distance_along_it_angstrom": [0.0, 0.47, 1.04, 1.62, 2.2, 2.79, 3.28], "uncorrected_energy_eV": [0.0, 0.02, 0.03, 0.14, 0.42, 1.18, 1.22], "lengths_angstrom": {"Ga10–H270": [3.39, 2.96, 2.77, 2.38, 1.93, 1.56, 1.52], "H270–H271": [0.74, 0.74, 0.74, 0.75, 0.8, 1.62, 2.13]}}}, "hydrogen's_vibrations_in_r²SCAN": {"moving_atoms_with_all_others_held": ["H270", "H271"], "harmonic_modes_per_cm": {"start": [161, 206, 249, 299, 414, 4446], "top": [54, 242, 372, 592, 797, 2066], "end": [54, 242, 372, 592, 797, 2066], "H₂ in the gas": [4437]}, "zero_point_energy_to_add_eV": {"barrier": {"H": -0.103, "D": -0.073}, "top_over_H₂_in_the_gas": {"H": -0.02, "D": -0.01}, "reverse_barrier": {"H": 0.0, "D": 0.0}, "reaction_energy": {"H": -0.103, "D": -0.073}}}, "electrons_in_HSE06": {"gap of GaN, eV": 3.21, "start": {"iao_charges": {"H270": 0.0, "H271": 0.0, "Ga10": 0.59}, "hirshfeld_spins": {"Ga10": 0.51}, "localised orbitals over the valence edge of GaN": [{"eV": 2.38, "spin": "up", "filling": 1.0, "largest_shares": {"Ga10": 0.47, "N32": 0.09, "N12": 0.08, "N28": 0.07}}, {"eV": 4.46, "spin": "down", "filling": 0.0, "largest_shares": {"Ga10": 0.21, "N32": 0.04, "N28": 0.04, "N12": 0.03}}]}, "top": {"iao_charges": {"H270": -0.1, "H271": 0.0, "Ga10": 0.65}, "hirshfeld_spins": {"H271": 0.76}, "localised orbitals over the valence edge of GaN": [{"eV": 0.7, "spin": "up", "filling": 1.0, "largest_shares": {"H271": 0.49, "H270": 0.2, "Ga10": 0.07}}]}, "end": {"iao_charges": {"H270": -0.1, "H271": 0.0, "Ga10": 0.65}, "hirshfeld_spins": {"H271": 0.76}, "localised orbitals over the valence edge of GaN": [{"eV": 0.7, "spin": "up", "filling": 1.0, "largest_shares": {"H271": 0.49, "H270": 0.2, "Ga10": 0.07}}]}}, "ends_in_HSE06": {"start": [{"atom": "H270", "bonds_angstrom": {"H271": 0.742}}, {"atom": "H271", "bonds_angstrom": {"H270": 0.742}}, {"atom": "Ga10", "bonds_angstrom": {"N28": 1.996, "N12": 2.006, "N32": 2.01}, "bond_angles_degrees": [103.6, 107.2, 107.4]}], "end": [{"atom": "H270", "bonds_angstrom": {"Ga10": 1.54}}, {"atom": "H271", "bonds_angstrom": {}}, {"atom": "Ga10", "bonds_angstrom": {"H270": 1.54, "N28": 1.973, "N12": 1.982, "N32": 1.984}, "bond_angles_degrees": [103.0, 104.9, 107.3, 108.7, 114.1, 118.2]}]}, "near_atoms_in_HSE06_angstrom": {"start": {"H271": [0.38, 0.1, -0.01], "H270": [-0.35, 0.02, -0.07], "O255": [0.19, 0.2, -2.73], "O202": [-1.11, -1.95, 1.48], "O268": [-1.34, 2.26, 1.2], "O256": [1.45, 2.2, 1.14], "O204": [1.52, -2.16, 1.28], "O265": [2.66, 0.31, -1.51], "Ga10": [0.23, 0.07, 3.26], "Si197": [0.1, 2.72, 1.85], "Si199": [0.15, -2.92, 1.58], "O226": [-2.43, 0.77, -2.2], "Si176": [1.81, 0.11, -2.89], "N12": [0.19, 2.06, 3.48], "Ga9": [-2.95, 0.15, 3.4], "N28": [-1.36, -0.55, 4.29], "N32": [1.86, -0.61, 4.22], "Ga15": [3.44, 0.02, 3.25], "Ga26": [-1.33, -2.49, 4.25], "Ga31": [1.84, -2.55, 4.14], "Ga29": [1.84, 2.66, 4.3], "Ga45": [-1.34, 0.09, 6.12], "Ga46": [1.85, 0.06, 6.06]}, "top, those over 0.1 Å from the start": {"H271": [0.0, 0.0, 0.0], "H270": [0.26, -0.08, 1.76]}, "end, those over 0.1 Å from the start": {"H271": [0.0, 0.0, 0.0], "H270": [0.26, -0.08, 1.76]}}, "run_times": ["r²SCAN relaxation in our DFT code (269 atoms): 61 s on 16 vCPUs (AMD EPYC).", "r²SCAN single point with a search for lower states in our DFT code, 4 runs (268 to 270 atoms): 144 to 210 s each on 16 vCPUs (AMD EPYC).", "sketches of the reaction's routes from a model of springs: 4 s on 2 vCPUs (AMD EPYC).", "searches for saddles and their ends with a learned potential, and not DFT (270 atoms): 18 s on one shared H100.", "r²SCAN single point in our DFT code, 2 runs (270 atoms): 166 to 209 s each on 16 vCPUs (Intel Xeon).", "r²SCAN relaxation of a reaction's end in our DFT code, 4 runs (268 to 270 atoms): 129 to 714 s each on 16 vCPUs (AMD EPYC, Intel Xeon).", "search of the reaction's routes with the learned potential PET-MAD (270 atoms): 720 s on 16 vCPUs (AMD EPYC).", "r²SCAN elastic band in our DFT code (270 atoms): 1,409 s on 32 vCPUs (AMD EPYC).", "HSE06 relaxation in our DFT code (269 atoms): 459 s on 16 vCPUs (AMD EPYC).", "HSE06 single point with a search for lower states in our DFT code, 4 runs (268 to 270 atoms): 39 to 43 s each on one H200.", "HSE06 relaxation of a reaction's end in our DFT code, 3 runs (268 to 270 atoms): 21 to 30 s each on one H200.", "HSE06 elastic band in our DFT code (270 atoms): 160 s on one H200.", "HISS single point with a search for lower states in our DFT code, 4 runs (268 to 270 atoms): 53 to 66 s each on one H200.", "RPBE single point with a search for lower states in our DFT code, 4 runs (268 to 270 atoms): 110 to 341 s each on 16 vCPUs (AMD EPYC, Intel Xeon).", "r²SCAN+rVV10 single point with a search for lower states in our DFT code, 4 runs (268 to 270 atoms): 142 to 464 s each on 16 vCPUs (AMD EPYC, Intel Xeon).", "LC-ωPBE single point with a search for lower states in our DFT code, 4 runs (268 to 270 atoms): 85 to 88 s each on one H200.", "r²SCAN displacements of hydrogen in our DFT code, 2 runs (270 atoms): 701 to 1,404 s each on 16 vCPUs (AMD EPYC, Intel Xeon)."]}